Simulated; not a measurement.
{"material": "amorphous SiO₂/largely crystalline HfO₂ with an oxide layer of 50% Ga and 50% Nb", "family": "dipole layers between amorphous silica and largely crystalline hafnia", "design": {"dopant": "Ga", "codopant": "Nb", "share": 50}, "added_cations_1e14_per_cm2": {"Ga": 3.63, "Nb": 3.63}, "method": "Learned potentials made this structure. NEP89 quenched the two films, and PET-MAD relaxed them, and then, with every mass set to 25 u, melted the middle of the stack at 5000 K, held it at 3200 K for 4.5 ps, cooled it to 1400 K in 9 ps and then to 100 K, and relaxed it. r²SCAN at 500 eV (PAW, Γ point, dipole correction) then relaxed it for up to 12 steps, towards 0.12 eV/Å. Atoms tagged 0 stayed where the potentials put them, and those tagged 2 moved as one body. The undoped stacks' and crystalline oxides' values were calculated beforehand in the DFT code, with the same PAW files. A threshold shift is the vacuum step of a blank, which is the same stack with a layer of HfO₂, less this stack's.", "check_against_measurements": "This method missed its check: for six elements, differences between mean shifts were 0.32 V off, where 0.25 was allowed and predicting no change gives 0.44. That supports a large change's direction, and not its size. The other quantities are unchecked. No measured shift was compared for Ga. No measured shift was compared for Nb.", "limits": "There is no silicon channel, gate metal or fixed charge, and the layer was put at the interface by hand. The potentials have no explicit long-range electrostatics. PET-MAD's energies favour large dipoles more than r²SCAN's do, so it probably exaggerates differences between layers. The slab's free faces can set its gap. The melt's height is fixed by an assumed volume for each oxide, which the added thickness mostly repeats.", "note": "This is one small glass. Its step scatters from glass to glass by 0.6 to 1.2 V, depending on the layer, so only the mean of many is a prediction. A state's shares are as the DFT code divides it among the atoms, and another division would give other shares.", "zero_of_the_shifts": "The blank only adds HfO₂ to HfO₂, which should shift nothing, yet its vacuum step lies 0.26 ± 0.05 V from that of the stack with no layer, for an unknown cause. So the zero of these shifts is unsure by about that much, and those from the blank were mostly more negative than the measured ones. This layer's mean shift is negative from the blank and positive from the stack with no layer, so the calculation doesn't show which way it moves a threshold.", "threshold_shift_of_all_cells_V": {"mean": -0.053, "standard_error": 0.07, "cells": 127, "mean_from_the_stack_with_no_layer": 0.209}, "r2SCAN": {"vacuum_step_hafnia_less_silica_eV": -0.895, "slab_gap_eV": 3.306, "highest_filled_state_shares": {"O": 0.95, "Si": 0.0, "Hf": 0.04, "Nb": 0.0, "Ga": 0.0}, "lowest_empty_state_shares": {"O": 0.32, "Si": 0.0, "Hf": 0.04, "Nb": 0.62, "Ga": 0.02}, "threshold_shift_V": -0.69, "largest_force_left_eV_per_angstrom": 0.114, "dopants": {"Ga": {"effective_coordination_number": 4.01, "oxygen_bond_angstrom": 1.854, "share_of_its_oxygens_on_Si": 0.27, "share_of_its_oxygens_on_Hf": 0.6}, "Nb": {"effective_coordination_number": 5.23, "oxygen_bond_angstrom": 1.953, "share_of_its_oxygens_on_Si": 0.15, "share_of_its_oxygens_on_Hf": 0.65}}, "Si_O_Si_bridges": 45, "oxygens_on_one_Si": 6, "O_O_bonds": 0}, "structure_from_the_learned_potentials": {"cell_angstrom": [10.5, 10.5, 29.0], "elements": "O O Si O O O O Si O O O Si O O O Si O Si Si O O O O O O O Si O Si Si O O O Si O O Si O Si O Si O O O O Si O O Si O Si O O O O Si O O Si O O Si Si O O Si Si O Si Si O O O Hf O Hf O Hf Hf Hf Hf Hf O O O O O Hf O O O O O O O Hf O Hf O Hf O Hf O O Hf O Hf O Hf O O O Hf O O O O Hf O O O O O Hf O Hf Hf O O O Hf O Hf O O O O Hf O Hf O O O O O Nb Ga O O O Ga O Ga O Nb Nb O O O O O Ga O O O O O Nb", "tags": "011101100111100111110100110110010101000001100110000011000111101100001101111222121222221211121211222122211122121111222122121211211211111122222121111111111111111111111111", "positions_angstrom": [[8.967, 6.445, 8.164], [10.391, 10.332, 13.154], [1.35, 3.41, 11.91], [5.02, 6.824, 9.674], [9.405, 0.626, 8.05], [8.012, 5.328, 12.203], [9.209, 4.695, 10.181], [9.169, 3.607, 6.295], [5.308, 5.463, 5.336], [5.27, 3.447, 13.309], [8.256, 0.252, 15.285], [7.626, 6.878, 11.858], [3.667, 7.903, 11.662], [7.286, 8.563, 7.927], [1.901, 3.538, 7.577], [0.84, 0.323, 11.936], [8.446, 0.264, 10.568], [2.035, 4.348, 8.965], [9.605, 10.397, 9.49], [2.879, 9.487, 9.699], [4.008, 9.13, 7.416], [3.624, 4.703, 9.088], [6.119, 5.39, 7.769], [0.86, 5.498, 8.837], [4.622, 10.469, 11.387], [7.182, 0.721, 12.88], [3.455, 10.267, 8.412], [8.538, 2.694, 11.81], [3.373, 9.431, 11.242], [6.698, 5.622, 6.217], [3.082, 10.198, 5.255], [0.429, 0.198, 10.369], [2.336, 0.606, 7.588], [6.911, 0.756, 14.462], [7.866, 4.524, 5.87], [1.102, 1.87, 12.225], [9.377, 0.523, 6.423], [7.292, 7.122, 5.861], [1.704, 3.716, 5.974], [3.676, 7.601, 5.121], [1.979, 0.696, 5.993], [2.182, 9.943, 12.19], [6.056, 7.094, 12.067], [3.804, 6.419, 7.301], [4.608, 0.813, 8.935], [4.138, 3.761, 12.234], [6.437, 1.776, 10.552], [8.884, 2.026, 5.971], [8.414, 7.812, 8.838], [9.402, 3.874, 7.88], [4.685, 5.792, 8.492], [0.396, 0.261, 5.846], [1.614, 3.552, 10.307], [7.541, 4.954, 14.907], [2.661, 4.949, 5.411], [9.754, 5.168, 8.785], [0.123, 4.007, 5.613], [0.039, 4.268, 12.354], [7.68, 1.362, 11.475], [4.306, 5.253, 11.627], [7.984, 7.404, 10.38], [7.172, 8.71, 6.294], [9.064, 4.216, 11.687], [4.11, 2.584, 11.08], [8.358, 9.813, 5.924], [4.127, 9.036, 5.8], [3.829, 6.07, 5.718], [2.122, 2.226, 5.417], [4.719, 6.746, 11.269], [4.909, 1.305, 10.477], [5.762, 9.239, 5.628], [9.635, 8.83, 9.094], [3.689, 1.723, 16.766], [4.176, 3.358, 17.959], [8.666, 1.58, 18.089], [3.8, 9.476, 22.344], [0.298, 5.595, 23.824], [2.047, 1.64, 23.448], [2.116, 8.834, 19.513], [7.295, 4.232, 22.354], [4.943, 6.068, 19.655], [2.048, 6.892, 23.452], [9.038, 5.642, 21.873], [7.3, 8.04, 23.879], [9.036, 0.392, 21.861], [0.298, 8.038, 23.875], [3.894, 9.657, 20.25], [0.297, 4.229, 22.35], [7.113, 2.297, 15.094], [2.533, 10.163, 18.007], [7.276, 9.682, 20.068], [5.551, 8.362, 22.064], [0.517, 5.328, 17.545], [2.047, 5.641, 21.869], [0.577, 1.277, 19.115], [0.977, 6.879, 16.294], [7.295, 2.787, 23.877], [7.297, 9.478, 22.344], [9.044, 3.116, 22.061], [8.791, 6.26, 19.929], [9.047, 8.362, 22.06], [0.296, 9.477, 22.346], [7.292, 0.345, 23.819], [0.638, 4.052, 20.232], [4.21, 10.23, 16.371], [3.21, 7.102, 19.945], [9.043, 1.642, 23.447], [5.546, 3.116, 22.063], [1.906, 2.432, 20.041], [5.549, 5.644, 21.871], [5.468, 7.034, 17.887], [10.09, 3.228, 15.678], [9.155, 0.256, 19.648], [2.355, 0.206, 15.384], [3.799, 0.342, 23.817], [2.049, 3.113, 22.058], [0.298, 2.785, 23.87], [7.008, 8.337, 18.331], [5.545, 0.393, 21.859], [3.798, 8.037, 23.875], [7.944, 4.392, 20.117], [2.048, 8.362, 22.06], [8.419, 6.43, 17.995], [5.549, 6.891, 23.457], [3.858, 8.293, 16.173], [1.707, 1.257, 17.208], [5.546, 1.638, 23.447], [0.208, 6.764, 20.003], [3.477, 4.418, 20.19], [0.29, 0.345, 23.817], [5.402, 0.522, 19.705], [3.523, 5.464, 17.946], [1.733, 5.637, 19.356], [0.274, 9.525, 20.242], [2.594, 6.152, 15.456], [7.351, 1.694, 20.196], [7.294, 5.595, 23.835], [9.046, 6.893, 23.456], [3.794, 2.785, 23.877], [3.798, 4.229, 22.351], [2.045, 0.39, 21.864], [4.917, 4.353, 16.204], [3.798, 5.595, 23.826], [5.764, 4.334, 18.943], [8.185, 7.61, 13.229], [4.28, 6.455, 16.312], [6.052, 3.879, 14.87], [8.889, 9.378, 18.146], [3.842, 1.856, 19.708], [5.563, 0.078, 14.945], [9.133, 9.421, 16.327], [6.907, 7.094, 19.981], [9.279, 5.124, 16.92], [1.636, 7.612, 17.983], [7.285, 3.043, 18.901], [8.873, 2.083, 16.206], [9.56, 6.316, 15.519], [7.63, 8.247, 16.204], [0.146, 8.663, 15.566], [5.577, 9.832, 17.972], [8.117, 3.739, 17.229], [0.799, 10.168, 14.703], [2.616, 3.832, 12.807], [5.754, 6.727, 15.063], [5.844, 2.01, 18.148], [10.413, 0.69, 16.267], [2.107, 3.103, 18.128], [7.674, 6.814, 14.886]]}, "structure_after_r2SCAN": {"cell_angstrom": [10.5, 10.5, 29.0], "elements": "O O Si O O O O Si O O O Si O O O Si O Si Si O O O O O O O Si O Si Si O O O Si O O Si O Si O Si O O O O Si O O Si O Si O O O O Si O O Si O O Si Si O O Si Si O Si Si O O O Hf O Hf O Hf Hf Hf Hf Hf O O O O O Hf O O O O O O O Hf O Hf O Hf O Hf O O Hf O Hf O Hf O O O Hf O O O O Hf O O O O O Hf O Hf Hf O O O Hf O Hf O O O O Hf O Hf O O O O O Nb Ga O O O Ga O Ga O Nb Nb O O O O O Ga O O O O O Nb", "tags": "011101100111100111110100110110010101000001100110000011000111101100001101111222121222221211121211222122211122121111222122121211211211111122222121111111111111111111111111", "positions_angstrom": [[8.967, 6.445, 8.164], [10.38, 10.3, 13.108], [1.309, 3.425, 11.903], [5.017, 6.822, 9.674], [9.405, 0.626, 8.05], [7.932, 5.316, 12.149], [9.196, 4.699, 10.172], [9.169, 3.607, 6.295], [5.308, 5.463, 5.336], [5.226, 3.353, 13.296], [8.246, 0.167, 15.251], [7.603, 6.891, 11.841], [3.623, 7.872, 11.644], [7.286, 8.563, 7.927], [1.901, 3.538, 7.577], [0.837, 0.339, 11.922], [8.438, 0.272, 10.535], [2.026, 4.344, 8.968], [9.612, 10.398, 9.484], [2.87, 9.48, 9.688], [4.008, 9.13, 7.416], [3.611, 4.714, 9.095], [6.119, 5.39, 7.769], [0.86, 5.498, 8.837], [4.634, 10.426, 11.363], [7.211, 0.665, 12.85], [3.455, 10.267, 8.412], [8.521, 2.692, 11.798], [3.365, 9.412, 11.229], [6.698, 5.622, 6.217], [3.082, 10.198, 5.255], [0.433, 0.226, 10.353], [2.336, 0.606, 7.588], [6.911, 0.683, 14.428], [7.866, 4.524, 5.87], [1.058, 1.888, 12.242], [9.377, 0.523, 6.423], [7.292, 7.122, 5.861], [1.704, 3.716, 5.974], [3.676, 7.601, 5.121], [1.979, 0.696, 5.993], [2.193, 9.977, 12.166], [6.04, 7.155, 12.058], [3.804, 6.419, 7.301], [4.608, 0.813, 8.935], [4.119, 3.732, 12.219], [6.414, 1.775, 10.576], [8.884, 2.026, 5.971], [8.414, 7.812, 8.838], [9.402, 3.874, 7.88], [4.685, 5.792, 8.492], [0.396, 0.261, 5.846], [1.58, 3.539, 10.297], [7.55, 4.864, 14.818], [2.661, 4.949, 5.411], [9.754, 5.168, 8.785], [0.123, 4.007, 5.613], [0.0, 4.293, 12.345], [7.678, 1.351, 11.464], [4.377, 5.226, 11.634], [7.968, 7.412, 10.366], [7.172, 8.71, 6.294], [9.024, 4.221, 11.676], [4.062, 2.549, 11.069], [8.358, 9.813, 5.924], [4.127, 9.036, 5.8], [3.829, 6.07, 5.718], [2.122, 2.226, 5.417], [4.715, 6.739, 11.27], [4.896, 1.285, 10.482], [5.762, 9.239, 5.628], [9.639, 8.827, 9.097], [3.699, 1.641, 16.724], [4.188, 3.289, 17.892], [8.67, 1.528, 18.033], [3.795, 9.454, 22.271], [0.294, 5.572, 23.751], [2.042, 1.617, 23.374], [2.115, 8.76, 19.445], [7.291, 4.21, 22.281], [4.957, 6.016, 19.599], [2.044, 6.869, 23.379], [9.034, 5.62, 21.8], [7.296, 8.017, 23.806], [9.031, 0.369, 21.788], [0.293, 8.015, 23.802], [3.887, 9.622, 20.176], [0.293, 4.206, 22.276], [7.105, 2.217, 15.059], [2.517, 10.096, 17.941], [7.262, 9.656, 19.992], [5.546, 8.339, 21.99], [0.553, 5.262, 17.46], [2.042, 5.619, 21.796], [0.571, 1.23, 19.052], [1.011, 6.812, 16.216], [7.291, 2.764, 23.804], [7.293, 9.455, 22.271], [9.04, 3.093, 21.988], [8.807, 6.246, 19.865], [9.042, 8.339, 21.987], [0.292, 9.454, 22.273], [7.288, 0.322, 23.746], [0.644, 4.004, 20.163], [4.2, 10.156, 16.297], [3.221, 7.048, 19.87], [9.039, 1.619, 23.374], [5.542, 3.093, 21.99], [1.912, 2.366, 19.991], [5.545, 5.621, 21.798], [5.46, 6.99, 17.837], [10.101, 3.146, 15.604], [9.164, 0.208, 19.575], [2.347, 0.158, 15.324], [3.795, 0.32, 23.744], [2.045, 3.09, 21.985], [0.294, 2.763, 23.797], [6.984, 8.308, 18.267], [5.54, 0.37, 21.786], [3.794, 8.014, 23.802], [7.944, 4.377, 20.046], [2.043, 8.34, 21.987], [8.445, 6.346, 17.933], [5.545, 6.868, 23.384], [3.858, 8.222, 16.115], [1.711, 1.199, 17.153], [5.541, 1.615, 23.374], [0.24, 6.726, 19.919], [3.481, 4.384, 20.139], [0.285, 0.322, 23.744], [5.406, 0.484, 19.633], [3.536, 5.396, 17.886], [1.751, 5.572, 19.287], [0.272, 9.485, 20.169], [2.623, 6.078, 15.381], [7.363, 1.668, 20.144], [7.29, 5.573, 23.762], [9.042, 6.87, 23.383], [3.79, 2.762, 23.804], [3.793, 4.206, 22.278], [2.04, 0.367, 21.791], [4.922, 4.276, 16.153], [3.793, 5.572, 23.753], [5.76, 4.278, 18.889], [8.211, 7.585, 13.198], [4.295, 6.382, 16.259], [6.061, 3.806, 14.828], [8.884, 9.315, 18.087], [3.851, 1.816, 19.652], [5.563, -0.011, 14.878], [9.133, 9.331, 16.272], [6.925, 7.071, 19.916], [9.309, 5.051, 16.875], [1.668, 7.552, 17.889], [7.298, 3.008, 18.848], [8.888, 2.008, 16.151], [9.565, 6.238, 15.463], [7.637, 8.157, 16.154], [0.149, 8.59, 15.498], [5.562, 9.792, 17.898], [8.145, 3.671, 17.164], [0.78, 10.12, 14.662], [2.59, 3.874, 12.762], [5.784, 6.633, 15.04], [5.868, 1.961, 18.09], [10.408, 0.606, 16.224], [2.125, 3.034, 18.084], [7.706, 6.722, 14.838]]}, "run_times": ["melt and quench of 2 cells with the learned potential PET-MAD, 64 runs (168 atoms): 3,096 to 5,842 s each on 4 vCPUs (AMD EPYC, Intel Xeon).", "r²SCAN relaxation, 127 runs (168 atoms): 116 to 860 s each on 16 vCPUs (AMD EPYC, Intel Xeon).", "HSE06 single point, 4 runs (168 atoms): 423 to 811 s each on 16 vCPUs (AMD EPYC, Intel Xeon)."]}